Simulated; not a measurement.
{"formula": "Bi6AmO12", "space_group": "R-3", "property": "magnetic ground state among collinear orders", "method": {"name": "r²SCAN", "program": "dft", "known_error": "On compounds of Ce, Yb and the actinides in our tests, it told rightly whether a magnet has a net moment or is an antiferromagnet in 29 of 41, and gave moments to 30 of 43 that have no magnetic order."}, "notes": ["The moments are spins alone, and a site's is that within a sphere whose radius is about 0.4 of its atom's shortest bond.", "A label such as O2 counts that element's sites, in the structure's order.", "The values with spin–orbit coupling rest on a further run, with no atom moved and the spins started along c. All the others leave it out.", "Nearly all the compounds of Am from which the hull is built are copies of like elements' compounds, so a missing competing phase is likelier than usual.", "A partly filled 5f shell has several states in r²SCAN, and a calculation can end in one that is up to 0.1 eV per atom above the lowest, with another gap and another ranking of the magnetic orders. In our tests against measurement, r²SCAN bound trivalent americium too weakly, by about 0.8 eV for each Am atom, and tetravalent by 0.4. So it can make americium divalent where it really isn't.", "The moments on americium are the spins alone, without the orbital moment. In trivalent americium, the usual kind, the orbital moment cancels the spin, so americium may really have no moment.", "r²SCAN puts the filled 5f levels of americium too high and the empty ones too low, so the real gap may be much wider than r²SCAN's, as it was by 1.5 to 2 eV in our tests of three dioxides."], "caution": "Some of these results are doubtful; see the notes after them.", "structure": {"cell": {"a": 10.519, "c": 9.543}, "sites": [["Bi", "18f", 0.0455, 0.237, 0.6565], ["Am", "3a", 0, 0, 0], ["O", "18f", 0.038, 0.1976, 0.3849], ["O", "18f", 0.0408, 0.182, 0.8797]], "relaxed_in": "r²SCAN", "starting_structure": "a guess, made by putting other elements into another crystal's structure, with its cell estimated from like compounds, by learned potentials and a fit to DFT's volumes"}, "values": {"magnetic_order": "ferromagnetic", "kind_of_order_is_decided_in_this_method": true, "net_moment_μB_per_formula_unit": 3.0, "magnetisation_T": 0.11, "site_moments_μB": {"Am": 3.5, "O2": -0.14}, "with_spin_orbit": {"sizes_of_spin_moments_μB": {"Am": 3.2}, "net_spin_moment_μB_per_formula_unit": 2.88}, "without_it_on_the_same_k_points": {"sizes_of_spin_moments_μB": {"Am": 3.5}, "net_spin_moment_μB_per_formula_unit": 3.0}, "list_of_orders": [{"order": "parallel spins", "energy_meV_per_magnetic_atom": 0}, {"order": "spins opposed in 1/6 of the Am–Am pairs at 6.86 Å", "energy_meV_per_magnetic_atom": 3.2}, {"order": "spins opposed in 1/3 of the Am–Am pairs at 6.86 Å", "energy_meV_per_magnetic_atom": 6.4}, {"order": "spins opposed in 2/3 of the Am–Am pairs at 6.86 Å", "energy_meV_per_magnetic_atom": 11.5}, {"order": "spins opposed in all of the Am–Am pairs at 6.86 Å", "energy_meV_per_magnetic_atom": 17.9}]}, "ground_state": {"method": "r²SCAN", "program": "dft", "energy_above_hull_meV_per_atom": 40}, "notes_on_the_results": {"notes": ["By their coarse meshes of k-points, the list's energies can be several meV off.", "This is the lowest state found from five collinear starts. The list's distances and energies, per Am, are from rougher runs with fewer k-points, on the structure relaxed from parallel spins. With the two compared states relaxed and with the full k-points, the best other state of short period (spins opposed in 1/3 of the pairs at 6.86 Å) lies 6.4 meV per Am higher. An order that turns over less often, as with two layers up and two down, or unevenly, as with one spin in four, lies closer to parallel spins, at +3.2 meV per Am with the full k-points, but isn't counted as the best other state."]}}